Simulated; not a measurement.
{"property": "capture of carriers at a defect's level", "host": "rutile SnO₂", "formula": "SnO2", "space_group": "P4_2/mnm", "defect": "Mo on a site of Sn", "symbol": "Mo_Sn", "level": "(+1/0)", "series": ["Capture at the levels of Mo_Sn in rutile SnO₂", "Capture at the (+1/0) level of Mo_Sn in rutile SnO₂, alone and with a neighbouring defect", "Capture at the (+1/0) level of defects on a site of Sn in rutile SnO₂", "Capture at the (+1/0) level of Mo on a cation's site, in several hosts"], "method": "Every value is calculated by DFT, and not measured, in our plane-wave PAW DFT code. Each is under its method's name: the screened hybrid HSE06; DD-r²SCAN, which is r²SCAN with a share of 1/ε∞ = 0.243 of unscreened exact exchange; the middle-range hybrid HISS; or plain r²SCAN, whose gap is too narrow. The cell has 120 sites, on r²SCAN's lattice, with one mean-value k-point and smooth cutoffs centred on 510 eV (HSE06 and HISS) and 540 eV (DD-r²SCAN and r²SCAN). Each charge's start came from a search of many sites, shapes and spins in r²SCAN and HSE06. HSE06 relaxed those starts. To find two states that a downhill path joins, one charge's structure is then given the other charge and relaxed. Each method relaxed both states at those spins, and followed each along the line through the minima, with closed shells kept unpolarised. Lower electronic states were searched for at both minima's structures, and not at the other points. The points take a looser SCF tolerance than the default, which moved a test's energy by under 0.2 meV. Where the carrier leaves its orbital on the defect, the difference of the two curves is extended as a straight line. Levels have Kumagai and Oba's correction (Phys. Rev. B 89, 195205), and count from that method's own band edges. The ions beyond the cell are added, as a second vibration that a point charge displaces, to the relaxation energies, Huang–Rhys factors, light, barriers and cross-sections. Cross-sections follow Alkauskas, Yan and Van de Walle (Phys. Rev. B 90, 075202), on each method's anharmonic curves. All take HSE06's electron–phonon coupling with the bands within 26 meV of the edge, uncorrected for the cell's charge, and a point charge's Sommerfeld factor at HSE06's harmonic mean mass. That analysis is by our own code. There is no spin–orbit coupling, dispersion term, vibrational entropy or narrowing of the gap by vibrations.", "lab_check": {"result": "This kind missed most of the marks that were set before it was compared with measurements. Only its levels passed. The figures are HSE06's, mostly for Si, Ge and GaN, and no gate oxide or silicon nitride was checked.", "levels": "Passed in HSE06 and DD-r²SCAN, and missed in the other two. 55 of 57 were found, and missed by 0.13 eV on average (10% of the gap), and by up to 0.67. DD-r²SCAN's missed by 0.13, HISS's by 0.18 and r²SCAN's by 0.28. Differences within a host missed by 0.14 eV, which is 90% of their mean size, though those over 0.2 eV had the right sign in 93% of pairs. The only three in oxides (Ga₂O₃ and ZnO) were all about 0.4 eV too shallow (34 to 71% of their depth). HSE06's gaps of GaN and AlN are 8% too narrow, and the other hybrids' 5 to 16% too wide. Oxides' gaps may be further off.", "relaxation_energies": "Missed. 20 were too large by 0.17 eV on average (53% of the measured mean), as an offset and not a factor, and the other hybrids' were larger still. In GaN about 0.07 eV of that comes from how the measured ones are defined. Changes within a host were good to 28%, and those over 0.1 eV had the right sign in 96% of pairs. Ten phonon energies were 37% too low, largely as they leave out the ions beyond the cell.", "light": "Missed. All 16 energies were too low, by 0.45 eV on average (17%; DD-r²SCAN's missed by 12% and HISS's by 11%) and by up to 1.3 in ZnO, though changes over 0.2 eV within a host all had the right sign. Ten widths in GaN were within 11% on average, but their order was unreliable.", "cross_sections": "Missed badly. 30 of 44 got a value. The 16 that release under three times their relaxation energy were off by a median factor of 10, and by up to 10⁵. The other 14 were off by a median factor of about 6,000, and by up to 10¹⁰ or more, nearly all too low, as were all 7 at attractive centres.", "barriers": "Missed. The cross-sections' own had a value for only 11, which missed by 0.02 eV on average, or as much as their size. Of the 16 classical barriers on the curves, 8 were under 0.1 eV, and the rest were 0.12 to 2.3 eV. So a high barrier or a small cross-section here doesn't show that the real capture is slow."}, "known_error": "A random sample, of 69 levels of 25 defects, was repeated in HSE06 in a cell about twice as large, at one k-point. In gaps over 2 eV the levels moved by 0.3% of the gap on average, the relaxation energies by 1.5% of their mean and the barriers by 5% of theirs. In narrower gaps those were 1.3%, 7% and 27%, the last mostly in a few cases. Cross-sections typically moved under twofold, but at worst by over 10⁵ (in Ge). By the later, fuller set of those repeats, about one in nine distances between the minima, and one in seven Huang–Rhys factors, moved by 10% or more. Searching 26 crossings in all coordinates changed their barriers by about 20% of their mean, and lowered 5 by over 0.1 eV. In a small cell, VASP's HSE06 repeated 172 sums of the two relaxation energies to 0.3% of their mean in the wider gaps, and to 0.5% in the narrower. In one more it ended in another electronic state, and was 55% higher. A barrier that rests on an extended curve is rough. Searching 47 defects again, with three times the random moves, found a state that was over 0.1 eV lower at 5 of their 154 stable charges (3%), all in oxides.", "definitions": "Q is the mass-weighted distance along the straight line from the higher charge's minimum (x = 0) to the lower's (x = 1). A charge's relaxation energy is its energy at the other's structure above its own minimum. Its phonon energy is from the cell's curvature along Q about that minimum, and its Huang–Rhys factor counts the phonons in its relaxation. A barrier on the curves is the least classical energy at which the two states meet, with the carrier at its band's edge. Tunnelling or a crossing off the line can make a real activation energy far lower, and a repulsive centre's field adds to it. Marcus's is (released − λ)²/4λ, for the mean relaxation energy λ, where the two are within twofold. A capture is inverted if it releases more than the final charge's relaxation energy. Light's energies are vertical ones, between the level and that band's edge. They're given where they lie in the gap and both charges keep the carrier on the defect, and don't show that it glows. A width is at half height, for a Gaussian. It takes one vibration along the line for all those in the cell, and so is narrower than they would give wherever soft and stiff ones both take part. A cross-section is for direct capture by many phonons alone, into one final structure, and is the coefficient over √(3kT/m), with the density-of-states mass. It leaves out capture through excited or hydrogen-like states, other vibrations, Auger capture and light, so a real one can be far larger. The carrier is taken to be in its band, though many oxides trap holes by themselves. A host's atom between the sites, with an empty site beside it, has sometimes just swung aside by about 1 Å, with its bonds whole. A small v is a vacancy.", "notes_with_values_in_HSE06_unless_they_name_another_method": ["Some of these results are doubtful; see the notes after them."], "band_gap_eV": {"HSE06": 2.86, "DD-r²SCAN": 3.99, "HISS": 4.05, "r²SCAN": 1.78}, "level_above_valence_band_eV": {"HSE06": 2.67, "DD-r²SCAN": 3.01, "HISS": 2.96, "r²SCAN": 2.01}, "distance_between_the_minima_u½Å": {"HSE06": 1.07, "DD-r²SCAN": 1.13, "HISS": 1.15, "r²SCAN": 1.03}, "longest_move_of_an_atom_Å": {"HSE06": 0.08, "DD-r²SCAN": 0.09, "HISS": 0.09, "r²SCAN": 0.07}, "part_of_each_relaxation_energy_from_ions_beyond_the_cell_eV": 0.28, "states": [{"charge": 1, "net_spin_μB": 1, "structure_in_HSE06": "One Mo lies on a 6-fold site of Sn, with 6 O at 1.94 to 1.98 Å.", "relaxation_energy_eV": {"HSE06": 0.83, "DD-r²SCAN": 0.91, "HISS": 0.96, "r²SCAN": 0.75}, "phonon_energy_meV": {"HSE06": 64, "DD-r²SCAN": 65, "HISS": 67, "r²SCAN": 61}, "Huang_Rhys_factor": {"HSE06": 12.0, "DD-r²SCAN": 13.0, "HISS": 14.0, "r²SCAN": 11.0}}, {"charge": 0, "net_spin_μB": 2, "structure_in_HSE06": "One Mo lies on a 6-fold site of Sn, with 6 O at 2.01 to 2.06 Å.", "relaxation_is_a_rough_one_from_an_extended_curve_in": "r²SCAN", "relaxation_energy_eV": {"HSE06": 0.82, "DD-r²SCAN": 0.88, "HISS": 0.94, "r²SCAN": 0.64}, "phonon_energy_meV": {"HSE06": 62, "DD-r²SCAN": 63, "HISS": 64, "r²SCAN": 59}, "Huang_Rhys_factor": {"HSE06": 12.0, "DD-r²SCAN": 13.0, "HISS": 14.0, "r²SCAN": 9.6}}], "electron_capture": {"reaction": "Mo_Sn(+1) + e⁻ → Mo_Sn(0)", "centre": "attractive", "energy_released_eV": {"HSE06": 0.19, "DD-r²SCAN": 0.98, "HISS": 1.09, "r²SCAN": -0.24}, "barrier_on_the_curves_eV": {"DD-r²SCAN": 0.0, "HISS": 0.01}, "Marcus's_barrier_eV": {"HSE06": 0.12, "DD-r²SCAN": 0.0, "HISS": 0.01, "r²SCAN": 0.31}, "emitted_light_eV": {"DD-r²SCAN": 0.1, "HISS": 0.15}, "absorbed_light_that_frees_the_carrier_eV": {"HSE06": 1.03, "DD-r²SCAN": 1.89, "HISS": 2.05, "r²SCAN": 0.51}, "doubts_on_the_cross_section": "The coupling along the line is very weak, as it is where symmetry forbids it, so other vibrations, or a band just past the edge, may carry the capture. An attractive centre often captures much faster through its hydrogen-like states.", "direct_multiphonon_cross_section_at_300_K_cm²": {"HSE06": 5.8e-22, "DD-r²SCAN": 4.6e-20, "HISS": 4.3e-20, "r²SCAN": "under 1e-24"}, "its_range_among_the_hybrids_in_decades": 1.9, "in_HSE06": {"coupling_eV_per_u½Å": 0.0001, "coupling_taken_at": "Mo_Sn(0)", "Sommerfeld_factor_at_300_K": 7.0, "coefficient_at_300_K_cm³_per_s": 1.4e-14, "cross_section_cm²": {"150 K": 5.6e-22, "450 K": 7.6e-22}, "its_activation_energy_near_300_K_eV": 0.02}}, "hole_capture": {"reaction": "Mo_Sn(0) + h⁺ → Mo_Sn(+1)", "centre": "neutral", "energy_released_eV": {"HSE06": 2.67, "DD-r²SCAN": 3.01, "HISS": 2.96, "r²SCAN": 2.01}, "Marcus's_barrier_eV": {"HSE06": 1.03, "DD-r²SCAN": 1.25, "HISS": 1.07, "r²SCAN": 0.63}, "emitted_light_eV": {"HSE06": 1.83, "DD-r²SCAN": 2.1, "HISS": 2.0, "r²SCAN": 1.27}, "its_width_at_0_K_eV": {"HSE06": 0.56, "DD-r²SCAN": 0.58, "HISS": 0.6, "r²SCAN": 0.53}, "absorbed_light_that_frees_the_carrier_eV": {"DD-r²SCAN": 3.89, "HISS": 3.9}, "doubts_on_the_cross_section": "In HSE06 the capture releases over three times its relaxation energy, where one vibration gives far too little, and other routes usually take over. With the coupling at Mo_Sn(0) instead, HSE06 gives 2.8e-24 cm².", "direct_multiphonon_cross_section_at_300_K_cm²": {"HSE06": 4.8e-23, "DD-r²SCAN": 1.6e-24, "HISS": 2e-23, "r²SCAN": 6.1e-20}, "its_range_among_the_hybrids_in_decades": 1.5, "in_HSE06": {"coupling_eV_per_u½Å": 0.016, "coupling_taken_at": "Mo_Sn(+1)", "Sommerfeld_factor_at_300_K": 1.0, "coefficient_at_300_K_cm³_per_s": 4.8e-16, "cross_section_cm²": {"150 K": 2e-23, "450 K": 2.6e-22}, "its_activation_energy_near_300_K_eV": 0.08}}, "agreement_between_methods": {"the_level_lies": {"in the gap's upper half": "HSE06, DD-r²SCAN and HISS", "outside the gap": "r²SCAN"}, "the_lower_barrier_on_the_curves_is": {"the electron's": "HSE06, DD-r²SCAN, HISS and r²SCAN"}, "the_electron's_capture_is": {"not inverted": "HSE06 and r²SCAN", "inverted": "DD-r²SCAN and HISS"}, "the_hole's_capture_is": {"inverted": "HSE06, DD-r²SCAN, HISS and r²SCAN"}, "range_of_λ_among_the_hybrids_as_percent_of_its_mean": 14}, "atoms_in_HSE06": {"orbital_that_takes_the_carrier": "By Löwdin's projections at x = 0.5 and one k-point, which can make like atoms differ, it has 67% on Mo1 (mostly d), 5% on O5 (mostly p) and 5% on O4 (mostly p), and 1% on the half of the atoms that is furthest from the defect.", "bonds_and_near_distances_that_change_most_Å_from_+1_to_0": ["O4–Mo1 1.984 → 2.059", "O5–Mo1 1.984 → 2.059", "O1–Mo1 1.944 → 2.010", "O2–Mo1 1.944 → 2.010", "Sn1–O1 2.152 → 2.090", "Sn2–O2 2.152 → 2.090"], "columns": "atom | place at x = 0, in Å from the defect's middle | move to x = 1, in Å | moments at x = 0 and 1, in μB | Bader charges likewise", "nearest_atoms": ["Mo1 | 0.00 0.00 0.00 | 0.00 0.00 0.00 | 0.83 1.62 | 2.75 2.43", "O1 | 1.37 1.38 0.00 | 0.05 0.04 0.00 | -0.01 0.01 | -1.23 -1.26", "O2 | -1.37 -1.38 0.00 | -0.05 -0.05 0.00 | -0.01 0.01 | -1.23 -1.26", "O3 | 0.89 -0.89 1.53 | 0.01 -0.02 0.04 | 0.02 0.04 | -1.24 -1.28", "O4 | -0.89 0.89 1.53 | -0.03 0.03 0.07 | 0.02 0.05 | -1.24 -1.29", "O5 | 0.89 -0.89 -1.53 | 0.03 -0.03 -0.07 | 0.02 0.05 | -1.24 -1.29", "O6 | -0.89 0.89 -1.53 | -0.02 0.02 -0.04 | 0.02 0.04 | -1.24 -1.28", "Sn1 | 2.38 2.38 1.61 | -0.01 -0.01 -0.01 | 0.00 0.01 | 2.63 2.63", "Sn2 | -2.38 -2.38 -1.61 | 0.01 0.01 0.01 | 0.00 0.01 | 2.63 2.63"]}, "curves_in_HSE06": {"columns": "x | Q in u½Å | the cell's energy in eV above its own minimum, of Mo_Sn(+1) | of Mo_Sn(0). Brackets mark a point that the curve leaves out, as one charge's electrons are changing their state there or before it, and a dash one that wasn't obtained.", "points": ["-2.07 | -2.22 | 2.609 | –", "-1.54 | -1.65 | 1.407 | –", "-1.02 | -1.09 | 0.606 | –", "-0.50 | -0.54 | 0.144 | (0.906)", "0.00 | 0.00 | 0.000 | 0.537", "0.25 | 0.27 | 0.035 | 0.302", "0.50 | 0.54 | 0.140 | 0.134", "0.75 | 0.80 | 0.313 | 0.034", "1.00 | 1.07 | 0.553 | 0.000", "1.51 | 1.62 | 1.247 | 0.140", "2.06 | 2.21 | 2.287 | 0.600", "2.62 | 2.81 | 3.653 | 1.400", "3.21 | 3.44 | 5.404 | 2.600"]}, "host_crystal": {"primitive_cell_Å": ["0.0000 0.0000 3.2007", "4.7596 0.0000 0.0000", "0.0000 4.7596 0.0000"], "supercell_matrix": [[-2, 2, -1], [2, -1, -2], [-2, -2, 1]], "nearest_image_Å": 12.4, "means_over_directions_in_r²SCAN": {"optical_permittivity": 4.12, "static_permittivity": 11.2, "mean_longitudinal_optical_phonon_meV": 79}, "masses_of_one_band_and_valley_in_HSE06": {"electron": {"density_of_states": 0.23, "harmonic_mean": 0.23}, "hole": {"density_of_states": 1.4, "harmonic_mean": 1.4}}}, "notes_on_the_results": {"notes_with_values_in_HSE06_unless_they_name_another_method": ["In r²SCAN the level lies outside the gap, so one of the two charges would give up its carrier to a band."]}, "run_times": ["HSE06 relaxation and search for lower electronic states in our DFT code, 3 runs (120 atoms): 25 to 36 s each on one H100.", "HSE06 in our DFT code: both charges' relaxations, the points of both curves, and the searches for lower electronic states (120 atoms): 189 s on one H100.", "HSE06 relaxation of the perfect supercell, and band edges in the primitive cell, in our DFT code (120 atoms): 16 s on one H200.", "HSE06 electron–phonon couplings with the band edges in our DFT code (120 atoms): 140 s on one H100.", "DD-r²SCAN in our DFT code: both charges' relaxations, the points of both curves, and the searches for lower electronic states (120 atoms): 267 s on one H100.", "DD-r²SCAN relaxation of the perfect supercell, and band edges in the primitive cell, in our DFT code (120 atoms): 12 s on one H200.", "HISS in our DFT code: both charges' relaxations, the points of both curves, and the searches for lower electronic states (120 atoms): 286 s on one H100.", "HISS relaxation of the perfect supercell, and band edges in the primitive cell, in our DFT code (120 atoms): 22 s on one H200.", "r²SCAN in our DFT code: both charges' relaxations, the points of both curves, and the searches for lower electronic states (120 atoms): 856 s on 32 vCPUs (AMD EPYC 9755).", "r²SCAN relaxation of the perfect supercell, and band edges in the primitive cell, in our DFT code (120 atoms): 14 s on 32 vCPUs (Intel Xeon)."]}